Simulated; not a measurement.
{"formula": "CuInMo2O8", "space_group": "C2/c", "property": "relaxed structure and formation energy", "method": {"name": "r²SCAN", "program": "dft", "known_error": "On oxides and halides in our tests, it missed measured formation enthalpies by 0.07 eV per atom and volumes by 1% on average. Its competing phases and elements may have used one too. Put on one zero, their energies agreed within 0.13 meV per atom in nine of ten, but about one magnetic run in fifty ended in another state."}, "notes": ["A learned potential took the relaxation's first steps, and DFT finished it. No distortion of lower symmetry was looked for, except any that an order of spins or orbitals brings, so the crystal may be unstable against one.", "The hull is built from a list of measured and predicted phases of these elements, in the same method. Most of those were relaxed by a learned potential and then loosely by DFT, which in a few left the potential's cell as it was.", "In our tests the cohesive energies of 22 transition metals missed by 0.4 eV per atom on average, and a compound carries its elements' errors in proportion.", "A label such as O1 counts that element's sites, in the structure's order.", "The formation energy is relative to fcc Cu, tetragonal In, bcc Mo and O₂ molecules.", "Our list of phases has no other structure of this formula, so none was compared.", "r²SCAN binds monovalent Cu in oxides too weakly against divalent Cu and the metal, by about 0.1 eV for each Cu atom in our test against measurement. So it makes Cu₂O unstable against CuO and Cu, though the real one is stable.", "r²SCAN puts Cu's and Ag's filled d levels too high, so such a compound's gap is typically 0.8 to 1.5 eV too narrow, and can close."], "caution": "Some of these results are doubtful; see the notes after them.", "values": {"formation_energy_eV_per_atom": -1.863, "energy_above_hull_meV_per_atom": 0, "cohesive_energy_eV_per_atom": 5.22, "band_gap_eV": 0.54, "gap_is_direct": false, "least_direct_gap_eV": 0.62, "density_g_per_cm3": 6.04, "volume_Å3_per_atom": 11.41, "magnetic_order": "none", "dimensions_of_bonding": 3, "is_polar": false, "nearest_neighbours_Å": {"Mo–O": 1.79, "Cu–O": 2.05, "In–O": 2.1}, "neighbours": {"Cu": "6 O (4 at 2.05 and 2 at 2.35 Å) [CuO₆ octahedron, uneven bonds, angles 76 to 108°]", "In": "6 O (2 at 2.10, 2 at 2.14 and 2 at 2.26 Å) [InO₆ octahedron, angles 75 to 108°]", "Mo": "6 O at 1.79 to 2.19 Å [MoO₆ octahedron, uneven bonds, angles 73 to 104°]", "O1": "1 Mo at 1.79 Å, 1 Cu at 2.05 Å and 1 In at 2.26 Å", "O2": "1 Mo at 1.79 Å, 1 In at 2.14 Å and 1 Cu at 2.35 Å", "O3": "2 Mo at 1.94 and 2.19 Å and 1 In at 2.10 Å", "O4": "2 Mo at 1.86 and 2.14 Å and 1 Cu at 2.05 Å"}, "shortest_distances_of_other_pairs_Å": {"Mo–Mo": 3.26, "Cu–In": 3.29, "Cu–Mo": 3.43, "In–Mo": 3.55}, "lowest_mixture_of_other_formulas": [{"formula": "In2Mo3O12", "space_group": "P2_1/c", "share_of_atoms": 0.708, "formation_energy_eV_per_atom": -2.044, "structure_is_from": "the Materials Project"}, {"formula": "CuMoO4", "space_group": "P-1", "share_of_atoms": 0.25, "formation_energy_eV_per_atom": -1.65, "structure_is_from": "the Materials Project"}, {"formula": "Cu", "share_of_atoms": 0.042}], "energy_above_that_mixture_meV_per_atom": -3}, "measured": ["Measured at an unlisted temperature: a = 9.549 Å, b = 11.529 Å, c = 5.000 Å and β = 91.38° (Krüger and Müller-Buschbaum, Zeitschrift für anorganische und allgemeine Chemie, 1993; COD 2002615). The relaxed volume is 0.5% smaller. In the measured cell, the relaxed fractional coordinates put every atom within 0.13 Å of its measured place.", "Measured: volume 11.46 Å³/atom (diffraction)."], "structure": {"cell": {"a": 9.552, "b": 11.612, "c": 4.94, "beta": 91.05}, "sites": [["Cu", "4e", 0, 0.1559, 0.25], ["In", "4e", 0, 0.6571, 0.25], ["Mo", "8f", 0.2398, 0.0915, 0.7515], ["O", "8f", 0.1175, 0.1883, 0.5927], ["O", "8f", 0.1299, 0.3152, 0.1018], ["O", "8f", 0.1456, 0.4489, 0.5556], ["O", "8f", 0.1397, 0.0518, 0.0567]], "relaxed_in": "r²SCAN", "before_relaxation": {"source": "a measured one from the Crystallography Open Database", "space_group": "C2/c", "cell": {"a": 9.549, "b": 11.529, "c": 5, "beta": 91.38}, "sites": [["Cu", "4e", 0, 0.157, 0.25], ["In", "4e", 0, 0.6562, 0.25], ["Mo", "8f", 0.2402, 0.091, 0.7525], ["O", "8f", 0.124, 0.191, 0.615], ["O", "8f", 0.124, 0.315, 0.083], ["O", "8f", 0.142, 0.449, 0.542], ["O", "8f", 0.148, 0.052, 0.072]]}}, "notes_on_the_results": {"notes": ["With a gap as narrow as this crystal's, r²SCAN can put the wrong valley lowest, as it does in Ge.", "Through its 6 O, Cu shares edges with 2 In, and corners with 8 Mo. Through its 6 O, In shares edges with 2 Cu, and corners with 8 Mo. Through its 6 O, Mo shares edges with 2 Mo, and corners with 4 Cu and 4 In.", "The relaxed crystal is itself among the listed phases, one from the Materials Project, and the Materials Project or the COD lists a sample in its space group.", "No lower state came from starting with parallel or opposed spins.", "The band gap is indirect, from a point near k = (0.67, 0, −0.5) to a point near k = (0.01, 1, 0.16). The least direct gap lies at a point near k = (0.71, 0, 0.32). Here k is in the reciprocal axes of the conventional cell."]}, "run_times": {"relaxation_and_ground_state": ["The learned potential PET-MAD, first guess at the structure, which DFT may not use (24 atoms): 18 s on 4 vCPUs (AMD EPYC).", "r²SCAN single point, 2 runs (24 atoms): 14 s (54 k-points, light settings) and 24 s (36 k-points, spin-polarised) on 4 vCPUs (AMD EPYC).", "r²SCAN single point, 3 runs (24 atoms): from 7 s (144 k-points) to 17 s (192 k-points) on 16 vCPUs (AMD EPYC), summing to 39 s.", "r²SCAN relaxation (24 atoms, 72 k-points, 7 steps): 24 s on 16 vCPUs (AMD EPYC).", "r²SCAN single point with band energies, 3 runs (24 atoms, 80 k-points): from 7 s (bands at 40 k-points) to 14 s (bands at 10 k-points) on 16 vCPUs (AMD EPYC), summing to 35 s.", "Together these used 30 vCPU-minutes."]}}